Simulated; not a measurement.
{"formula": "LaAg", "space_group": "Pm-3m", "property": "relaxed structure and ground state", "method": {"name": "r²SCAN", "program": "VASP 6.6.1", "in_general": "The crystal is relaxed with density functional theory in VASP, a plane-wave PAW code, using r²SCAN, a meta-GGA functional, with spin. DFT starts from a learned potential's guess (PET-MAD or PET-OMat) where that lies near the starting structure, and from the starting structure too where the guess goes far. A few collinear magnetic orders are tried wherever a moment survives, and the relaxation keeps the starting symmetry unless such an order lowers it. All this is at 0 K, for perfectly ordered crystals, without zero-point energy, spin–orbit coupling, a Hubbard U or long-range dispersion forces. VASP gives the energies, forces and stresses, and our own optimiser moves the atoms and the cell, with the stress corrected for the finite cutoff."}, "values": {"volume_Å3_per_atom": 27.8, "density_g_per_cm3": 7.37, "formation_energy_eV_per_atom": -0.261, "cohesive_energy_eV_per_atom": 3.66, "band_gap_eV": 0.0, "magnetic_order": "none"}, "structure": {"cell": {"a": 3.817}, "sites": [["La", "1a", 0, 0, 0], ["Ag", "1b", 0.5, 0.5, 0.5]], "relaxed_in": "r²SCAN", "starting_structure": "a calculated one from the Materials Project", "before_relaxation": {"space_group": "Pm-3m", "cell": {"a": 3.811}, "sites": [["La", "1a", 0, 0, 0], ["Ag", "1b", 0.5, 0.5, 0.5]]}}, "notes_on_the_results": {"notes": ["Relaxed LaAg: space group Pm-3m, 2 atoms in the primitive cell, 27.80 Å³ per atom, 7.37 g/cm³", "Neighbours: La has 8 Ag at 3.31 Å and 6 La at 3.82 Å. Ag has 8 La at 3.31 Å [cube]. The shortest Ag–Ag distance is 3.82 Å.", "Formation energy: −0.261 eV per atom, from double hcp La (space group P6_3/mmc) and fcc Ag (space group Fm-3m).", "Cohesive energy: 3.66 eV per atom, from free atoms. The elements' own are La 3.93, Ag 2.87. These all leave out spin–orbit coupling, which usually lowers a free atom's energy more than a bound one's, and so would probably lower the crystal's cohesive energy by up to about 0.04 eV per atom.", "Magnetism: no moments. No lower state came from starting with parallel spins.", "Band gap (r²SCAN): none, so it is a metal. The density of states at the Fermi level, averaged over about 0.1 eV, is 0.74 per eV per atom."]}, "run_times": {"this_calculation": ["The learned potential PET-MAD, first guess at the structure, which DFT may not use (2 atoms): 10 s on 4 vCPUs (AMD EPYC).", "VASP, r²SCAN single point, 3 runs (2 atoms, light settings): from 24 s (686 k-points) to 46 s (686 k-points, spin-polarised) on 4 vCPUs (AMD EPYC), summing to 1.7 min.", "The learned potential PET-OMat, finite-difference Hessian to precondition DFT's relaxation, 2 runs (2 atoms): 9 to 10 s each on 4 vCPUs.", "VASP, r²SCAN relaxation, 2 runs (2 atoms, 3 steps): 81 s (864 k-points) and 2.1 min (2,048 k-points) on 4 vCPUs (AMD EPYC).", "VASP, r²SCAN single point with band energies (2 atoms, 864 k-points, bands at 85 k-points): 44 s on 4 vCPUs (AMD EPYC).", "Together these used 25 vCPU-minutes."]}}